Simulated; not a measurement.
{"formula": "MgN2Cl2", "space_group": "C2/m", "property": "orbital make-up of the electronic states", "method": {"name": "r²SCAN+rVV10, with Löwdin's projections of the states", "program": "our DFT code", "known_error": "In our tests on 61 crystals, our DFT code and VASP agreed within 0.05 eV on a centre and 1 point on a share nine times in ten, but another choice of orbitals often changes a share by 10 to 60% of itself, and typically moves a centre by 0.1 eV, or by 0.3 for an early metal's d and 0.7 for a metal's p."}, "notes": ["Our DFT code projects the states on free atoms' orbitals, made orthogonal by Löwdin's method, and our own script averages over energy, so counts and shares are approximate.", "A shell's centre is the mean energy of the middle 80% of its filled states, over all its element's atoms, and its marks are the means around their 10% and 90% points. Its count includes its share of the bonds, so a formally empty shell has one too.", "What a shell has below the lowest energy that is counted, as in the 2s bands of N, O and F, is left out, so its count can be short.", "Energies are from the valence-band top, and states are counted down to −12 eV. A shell may have gaps between its marks, so its centre is a mean and needn't be a level. Weight in a distant band can pull a mark far out, and the centre too.", "The shares of the highest filled and the lowest empty state are means over any states that are degenerate with them. Those within 0.3 eV can differ, since a flatter band nearby can outweigh that state.", "The rest of the states lies in shells that aren't named, such as most elements' outer s, or in no orbital, as between the atoms. Most metals' empty p shells aren't projected on, so their neighbours' counts and shares take in part of that weight.", "The remaining notes are on the crystal's structure and ground state.", "The gap in r²SCAN+rVV10 is typically 20 to 30% too narrow, by our tests."], "values": {"filled_shells": {"N 2p": {"electrons_per_atom": 3.0, "centre_eV": -3.53, "lower_mark_eV": -5.4, "upper_mark_eV": -2.2}, "Cl 3p": {"electrons_per_atom": 5.7, "centre_eV": -1.16, "lower_mark_eV": -2.7, "upper_mark_eV": -0.2}}, "shares_within_0.3_eV_of_the_valence_band_top_percent": {"Cl 3p": 98, "N 2p": 1, "the rest": 1}, "shares_within_0.3_eV_of_the_conduction_band_bottom_percent": {"N 2p": 94, "the rest": 6}, "shares_of_the_highest_filled_state_percent": {"Cl 3p": 99, "the rest": 1}, "shares_of_the_lowest_empty_state_percent": {"N 2p": 94, "the rest": 6}}, "structure": {"cell": {"a": 6.3, "b": 3.621, "c": 9.32, "beta": 96.66}, "sites": [["Mg", "2a", 0, 0, 0], ["N", "4i", 0.0486, 0, 0.4551], ["Cl", "4i", 0.3584, 0, 0.1475]], "relaxed_in": "r²SCAN+rVV10", "starting_structure": "a calculated one from the Alexandria database"}, "ground_state": {"method": "r²SCAN+rVV10", "program": "our DFT code", "energy_above_hull_meV_per_atom": 4, "magnetic_order": "none"}, "run_times": {"this_property": ["Our DFT code, r²SCAN+rVV10 single point with density of states (5 atoms, 192 k-points, 1,944-point k-mesh for the density of states): 8 s on 16 vCPUs (Intel Xeon)."]}}